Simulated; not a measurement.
{"material": "amorphous SiO₂/largely crystalline HfO₂ with an oxide layer of 50% In and 50% La, at 10.9×10¹⁴ cations/cm²", "family": "thinner and thicker dipole layers between amorphous silica and largely crystalline hafnia", "design": {"dopant": "In", "codopant": "La", "share": 50, "cations": 12}, "added_cations_1e14_per_cm2": {"In": 5.44, "La": 5.44}, "method": "Learned potentials made this structure. NEP89 quenched the two films, and PET-MAD relaxed them, and then, with every mass set to 25 u, melted the middle of the stack at 5000 K, held it at 3200 K for 4.5 ps, cooled it to 1400 K in 9 ps and then to 100 K, and relaxed it. r²SCAN at 500 eV (PAW, Γ point, dipole correction) then relaxed it for up to 12 steps, towards 0.12 eV/Å. Atoms tagged 0 stayed where the potentials put them, and those tagged 2 moved as one body. The undoped stacks' and crystalline oxides' values were calculated beforehand in the DFT code, with the same PAW files. A threshold shift is the vacuum step of a blank, which is the same stack with a layer of HfO₂, less this stack's. The blank's layer has as many cations as this one. What HSE06 adds to the blank is taken from a blank with eight. No cell was tested for whether bonds still join the silica to the hafnia.", "check_against_measurements": "At this dose the method failed its check. With La, Al and Y, mean shifts from the blank were 0.37 V off, where predicting no shift gives 0.29, though the three came out in the measured order. From the stack with no layer, which wasn't the check's zero, they were 0.20 V off. The measured values were interpolated or scaled from other doses, and the other elements and quantities are unchecked at this one. No measured shift was compared for In. Measured with La alone, in other stacks: −55 mV for each 10¹⁴/cm² (Suarez-Segovia et al., IEEE Electron Device Letters), and −0.35 V from a cap of unknown dose (Sato et al., VLSI Symposium 2008).", "limits": "There is no silicon channel, gate metal or fixed charge, and the layer was put at the interface by hand. The potentials have no explicit long-range electrostatics. PET-MAD's energies favour large dipoles more than r²SCAN's do, so it probably exaggerates differences between layers. The slab's free faces can set its gap. The melt's height is fixed by an assumed volume for each oxide, which the added thickness mostly repeats.", "note": "This is one small glass. Its step scatters from glass to glass by 0.6 to 1.2 V, depending on the layer, so only the mean of many is a prediction. A state's shares are as the DFT code divides it among the atoms, and another division would give other shares.", "zero_of_the_shifts": "The blank only adds HfO₂ to HfO₂, which should shift nothing, yet its vacuum step lies 0.41 ± 0.05 V from that of the stack with no layer, for an unknown cause. So the zero of these shifts is unsure by about that much, and those from the blank were mostly more negative than the measured ones.", "threshold_shift_of_all_cells_V": {"mean": -0.712, "standard_error": 0.066, "cells": 126, "mean_from_the_stack_with_no_layer": -0.309}, "r2SCAN": {"vacuum_step_hafnia_less_silica_eV": -0.234, "slab_gap_eV": 2.985, "highest_filled_state_shares": {"Si": 0.0, "O": 0.95, "Hf": 0.02, "In": 0.01, "La": 0.02}, "lowest_empty_state_shares": {"Si": 0.05, "O": 0.55, "Hf": 0.01, "In": 0.35, "La": 0.04}, "threshold_shift_V": -1.52, "largest_force_left_eV_per_angstrom": 1.211, "dopants": {"In": {"effective_coordination_number": 4.79, "oxygen_bond_angstrom": 2.157, "share_of_its_oxygens_on_Si": 0.52, "share_of_its_oxygens_on_Hf": 0.35}, "La": {"effective_coordination_number": 5.31, "oxygen_bond_angstrom": 2.437, "share_of_its_oxygens_on_Si": 0.52, "share_of_its_oxygens_on_Hf": 0.4}}, "Si_O_Si_bridges": 40, "oxygens_on_one_Si": 17, "O_O_bonds": 0}, "structure_from_the_learned_potentials": {"cell_angstrom": [10.5, 10.5, 31.0], "elements": "Si O O O O O O O O O Si O Si O O Si Si Si O O O O Si O O O O O Si O O Si O O O Si Si O O O O O O O O Si O Si O O Si Si Si O Si Si Si Si O O Si O O Si O O O Si O O Si O O O Hf Hf Hf O O Hf Hf O O O O Hf O O O Hf O O Hf O O O Hf O O Hf Hf Hf O Hf O O O O Hf O Hf O O O Hf Hf O O O O Hf O Hf O Hf O O O O Hf O O O O O O O Hf O O O O Hf Hf In O La La O In O O In La In O La O O O O O O O In O O O La O O La In O", "tags": "101111111000101100001001001001001111110001001000101111111000110011000111211211111111222211121212121221211221222221112122212122121222112111211222111111111111111111111111111111", "positions_angstrom": [[7.662, 2.125, 13.495], [1.604, 3.578, 8.844], [9.041, 1.584, 9.884], [2.518, 4.575, 11.159], [6.829, 6.148, 13.205], [8.36, 9.6, 9.98], [8.796, 2.338, 12.372], [10.447, 9.228, 14.573], [5.313, 9.501, 11.133], [5.848, 6.997, 9.207], [1.526, 3.075, 7.311], [8.261, 9.441, 5.58], [9.848, 1.688, 11.307], [1.726, 1.472, 7.246], [9.846, 7.782, 11.744], [0.458, 6.787, 11.027], [8.939, 3.014, 6.226], [4.393, 4.19, 7.253], [9.164, 0.213, 7.703], [5.529, 4.785, 6.195], [6.453, 1.195, 12.759], [5.599, 0.946, 6.409], [9.341, 0.075, 6.086], [4.429, 1.139, 10.864], [7.541, 5.536, 7.764], [2.897, 3.779, 6.648], [6.229, 9.062, 18.035], [0.413, 10.182, 5.824], [8.28, 0.438, 9.024], [5.664, 0.116, 15.954], [4.138, 5.215, 8.486], [7.196, 8.347, 6.212], [0.144, 5.304, 10.472], [7.48, 8.53, 12.239], [2.792, 9.592, 10.314], [6.611, 9.404, 16.506], [2.11, 8.57, 9.219], [10.47, 0.3, 11.778], [1.435, 9.415, 8.064], [3.192, 10.084, 6.175], [8.231, 4.339, 5.523], [0.554, 2.784, 11.136], [5.116, 2.912, 7.949], [6.744, 0.899, 8.738], [8.234, 6.995, 10.056], [7.1, 5.345, 6.205], [7.702, 2.66, 7.25], [7.386, 6.855, 8.708], [3.31, 7.588, 8.78], [7.171, 6.848, 5.524], [1.219, 4.034, 10.373], [4.335, 6.494, 9.373], [5.151, 0.424, 12.217], [0.725, 9.626, 18.143], [4.283, 10.24, 10.017], [6.981, 5.128, 14.446], [8.47, 8.342, 10.98], [1.708, 10.411, 6.807], [7.702, 8.119, 7.742], [9.097, 1.572, 5.434], [2.101, 10.481, 18.348], [3.86, 7.078, 13.196], [4.488, 10.1, 8.404], [6.295, 1.896, 7.547], [0.907, 7.7, 9.782], [6.469, 7.972, 15.686], [5.653, 8.899, 6.23], [4.717, 10.113, 6.795], [10.487, 3.394, 6.737], [4.134, 10.397, 13.32], [3.006, 5.797, 12.254], [4.211, 6.323, 10.996], [4.691, 5.879, 25.565], [1.65, 7.08, 19.571], [5.072, 5.902, 20.371], [6.129, 9.382, 24.039], [10.274, 2.455, 19.991], [8.219, 9.66, 16.288], [7.64, 3.992, 17.174], [7.874, 0.629, 21.396], [2.43, 7.469, 21.417], [4.189, 7.932, 20.639], [3.814, 4.212, 19.855], [8.941, 5.846, 21.581], [2.249, 5.881, 25.514], [0.879, 2.381, 24.033], [9.941, 9.381, 25.565], [5.015, 0.632, 23.747], [1.07, 5.872, 21.825], [5.169, 2.376, 20.239], [1.487, 9.39, 21.625], [10.264, 7.631, 23.751], [5.432, 9.399, 19.886], [5.016, 7.63, 23.752], [3.008, 4.848, 13.62], [10.265, 4.132, 23.749], [10.342, 5.809, 19.919], [2.249, 2.381, 25.507], [4.777, 6.396, 18.355], [8.795, 4.13, 25.142], [6.132, 2.381, 24.044], [7.782, 4.139, 21.434], [9.941, 5.88, 25.565], [7.9, 7.596, 21.443], [3.352, 9.472, 18.604], [5.015, 4.13, 23.751], [2.29, 0.629, 23.552], [9.121, 4.125, 19.814], [0.88, 5.882, 24.039], [2.249, 9.385, 25.512], [3.543, 4.128, 25.14], [7.5, 2.384, 25.521], [7.543, 4.126, 23.558], [6.418, 2.379, 21.929], [2.456, 4.153, 21.406], [9.592, 4.133, 16.792], [7.542, 0.636, 23.558], [1.753, 1.07, 19.57], [7.542, 7.631, 23.557], [4.69, 9.38, 25.563], [3.543, 0.629, 25.137], [8.915, 2.408, 21.6], [6.129, 5.88, 24.041], [3.61, 5.807, 21.799], [3.544, 7.629, 25.141], [7.5, 9.384, 25.512], [6.418, 9.363, 21.76], [2.293, 4.132, 23.553], [3.654, 2.511, 21.685], [8.794, 7.63, 25.141], [9.943, 2.379, 25.562], [10.264, 0.63, 23.747], [10.103, 5.659, 17.848], [0.523, 3.46, 15.496], [4.69, 2.378, 25.566], [1.096, 2.36, 21.811], [9.319, 7.565, 19.788], [2.519, 0.818, 21.486], [7.5, 5.882, 25.514], [3.283, 8.386, 15.888], [4.707, 2.339, 18.263], [2.292, 7.63, 23.557], [0.88, 9.381, 24.037], [8.795, 0.63, 25.142], [5.63, 7.528, 12.251], [6.336, 4.201, 20.002], [1.483, 9.638, 12.975], [6.076, 2.488, 16.418], [2.251, 0.869, 17.004], [10.344, 9.322, 20.034], [10.229, 2.526, 17.879], [1.642, 6.786, 12.135], [3.898, 6.393, 15.193], [2.699, 3.514, 17.793], [2.932, 7.468, 17.852], [9.385, 0.648, 19.882], [6.91, 6.372, 17.626], [5.715, 5.248, 15.5], [6.629, 7.357, 19.907], [8.218, 1.555, 14.878], [1.213, 4.069, 19.771], [3.868, 2.501, 15.535], [6.573, 0.766, 19.846], [6.402, 5.882, 21.979], [3.595, 0.153, 15.482], [6.956, 3.557, 13.922], [1.754, 0.956, 14.32], [4.225, 0.37, 20.632], [10.203, 0.595, 16.072], [8.386, 5.592, 15.193], [2.739, 5.621, 16.72], [8.573, 7.98, 14.477], [2.208, 3.039, 14.418], [8.962, 9.354, 21.689]]}, "structure_after_r2SCAN": {"cell_angstrom": [10.5, 10.5, 31.0], "elements": "Si O O O O O O O O O Si O Si O O Si Si Si O O O O Si O O O O O Si O O Si O O O Si Si O O O O O O O O Si O Si O O Si Si Si O Si Si Si Si O O Si O O Si O O O Si O O Si O O O Hf Hf Hf O O Hf Hf O O O O Hf O O O Hf O O Hf O O O Hf O O Hf Hf Hf O Hf O O O O Hf O Hf O O O Hf Hf O O O O Hf O Hf O Hf O O O O Hf O O O O O O O Hf O O O O Hf Hf In O La La O In O O In La In O La O O O O O O O In O O O La O O La In O", "tags": "101111111000101100001001001001001111110001001000101111111000110011000111211211111111222211121212121221211221222221112122212122121222112111211222111111111111111111111111111111", "positions_angstrom": [[7.637, 2.18, 13.367], [1.604, 3.578, 8.844], [9.042, 1.588, 9.866], [2.486, 4.521, 11.1], [6.864, 6.23, 12.998], [8.351, 9.594, 9.949], [8.896, 2.263, 12.389], [10.488, 9.152, 14.402], [5.477, 9.494, 10.94], [5.848, 6.997, 9.207], [1.526, 3.075, 7.311], [8.261, 9.441, 5.58], [9.888, 1.616, 11.27], [1.726, 1.472, 7.246], [9.833, 7.752, 11.69], [0.408, 6.719, 10.964], [8.939, 3.014, 6.226], [4.393, 4.19, 7.253], [9.164, 0.213, 7.703], [5.529, 4.785, 6.195], [6.544, 1.152, 12.635], [5.599, 0.946, 6.409], [9.341, 0.075, 6.086], [4.394, 1.051, 10.904], [7.541, 5.536, 7.764], [2.897, 3.779, 6.648], [6.065, 8.784, 17.605], [0.413, 10.182, 5.824], [8.28, 0.438, 9.024], [5.594, 0.13, 15.771], [4.138, 5.215, 8.486], [7.196, 8.347, 6.212], [0.071, 5.233, 10.432], [7.556, 8.661, 12.299], [2.826, 9.486, 10.301], [6.509, 9.337, 16.155], [2.132, 8.506, 9.164], [10.486, 0.199, 11.67], [1.435, 9.415, 8.064], [3.192, 10.084, 6.175], [8.231, 4.339, 5.523], [0.591, 2.713, 11.124], [5.116, 2.912, 7.949], [6.744, 0.899, 8.738], [8.239, 7.01, 10.048], [7.1, 5.345, 6.205], [7.702, 2.66, 7.25], [7.386, 6.855, 8.708], [3.333, 7.588, 8.626], [7.171, 6.848, 5.524], [1.187, 3.994, 10.357], [4.332, 6.516, 9.354], [5.333, 0.289, 12.062], [0.524, 9.418, 17.773], [4.303, 10.174, 10.002], [6.901, 5.104, 14.129], [8.424, 8.36, 10.983], [1.708, 10.411, 6.807], [7.702, 8.119, 7.742], [9.097, 1.572, 5.434], [1.874, 10.304, 17.992], [3.766, 7.018, 13.157], [4.488, 10.1, 8.404], [6.295, 1.896, 7.547], [0.935, 7.625, 9.737], [6.313, 8.106, 15.057], [5.653, 8.899, 6.23], [4.717, 10.113, 6.795], [10.487, 3.394, 6.737], [4.556, 10.011, 13.212], [3.0, 5.785, 12.142], [4.033, 6.373, 10.912], [4.364, 5.643, 25.181], [1.304, 6.924, 19.212], [4.755, 5.656, 19.983], [5.803, 9.146, 23.655], [9.981, 2.233, 19.637], [8.128, 9.541, 16.022], [7.455, 3.971, 16.937], [7.591, 0.382, 21.02], [2.135, 7.244, 21.056], [3.857, 7.684, 20.185], [3.523, 3.966, 19.514], [8.631, 5.639, 21.202], [1.923, 5.645, 25.13], [0.553, 2.145, 23.649], [9.615, 9.145, 25.181], [4.688, 0.396, 23.363], [0.76, 5.647, 21.429], [4.844, 2.125, 19.926], [1.18, 9.166, 21.228], [9.937, 7.395, 23.367], [5.154, 9.175, 19.483], [4.689, 7.394, 23.368], [2.993, 4.759, 13.473], [9.939, 3.896, 23.365], [10.045, 5.578, 19.559], [1.923, 2.146, 25.123], [4.55, 6.124, 17.937], [8.469, 3.894, 24.758], [5.806, 2.145, 23.66], [7.473, 3.904, 21.057], [9.615, 5.645, 25.181], [7.58, 7.375, 21.089], [3.158, 9.336, 18.238], [4.688, 3.894, 23.367], [1.964, 0.393, 23.168], [8.831, 3.903, 19.471], [0.554, 5.646, 23.655], [1.923, 9.149, 25.128], [3.216, 3.893, 24.756], [7.174, 2.148, 25.137], [7.216, 3.891, 23.174], [6.124, 2.146, 21.551], [2.148, 3.921, 21.042], [9.357, 3.947, 16.357], [7.216, 0.4, 23.174], [1.518, 0.896, 19.19], [7.215, 7.395, 23.173], [4.364, 9.144, 25.179], [3.217, 0.393, 24.753], [8.608, 2.164, 21.22], [5.803, 5.644, 23.657], [3.296, 5.586, 21.416], [3.218, 7.393, 24.757], [7.173, 9.148, 25.128], [6.114, 9.125, 21.38], [1.966, 3.897, 23.169], [3.336, 2.275, 21.349], [8.468, 7.394, 24.757], [9.617, 2.144, 25.178], [9.937, 0.394, 23.363], [9.866, 5.424, 17.471], [0.446, 3.161, 15.18], [4.364, 2.142, 25.182], [0.786, 2.126, 21.424], [8.953, 7.31, 19.322], [2.217, 0.583, 21.121], [7.174, 5.646, 25.13], [3.151, 8.271, 15.632], [4.388, 2.036, 17.976], [1.966, 7.395, 23.173], [0.553, 9.145, 23.653], [8.469, 0.394, 24.758], [5.591, 7.916, 12.938], [6.053, 3.958, 19.608], [1.506, 9.428, 12.785], [5.846, 2.505, 16.274], [2.02, 0.689, 16.641], [10.049, 9.053, 19.605], [9.981, 2.339, 17.51], [1.56, 6.701, 12.102], [3.719, 6.156, 15.066], [2.386, 3.28, 17.432], [2.662, 7.321, 17.554], [9.121, 0.407, 19.497], [6.784, 6.256, 17.396], [5.669, 5.236, 15.212], [6.304, 7.163, 19.561], [8.082, 1.803, 14.856], [0.909, 3.854, 19.408], [3.687, 2.559, 15.4], [6.294, 0.506, 19.469], [6.083, 5.641, 21.584], [3.544, -0.024, 15.306], [6.836, 3.592, 13.494], [2.123, 0.792, 13.873], [3.948, 0.112, 20.336], [10.054, 0.526, 15.85], [8.352, 5.376, 14.881], [2.356, 5.498, 16.447], [8.708, 7.797, 14.297], [2.161, 2.909, 14.05], [8.682, 9.1, 21.281]]}, "run_times": ["melt and quench of 2 cells with the learned potential PET-MAD, 64 runs (174 atoms): 2,218 to 4,965 s each on 4 vCPUs (AMD EPYC, Intel Xeon).", "r²SCAN relaxation, 128 runs (174 atoms): 149 to 1,180 s each on 16 vCPUs (AMD EPYC, Intel Xeon).", "HSE06 single point, 4 runs (174 atoms): 470 to 795 s each on 16 vCPUs (AMD EPYC, Intel Xeon)."]}